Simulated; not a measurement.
{"formula": "KBaPuBr6", "space_group": "P4_2nm", "property": "relaxed structure and formation energy", "method": {"name": "r²SCAN+U (U = 1 eV on Pu)", "program": "dft", "known_error": "On 18 oxides and halides of Np and Pu in our tests, each left out of the fit of its elements' energies, it missed measured formation enthalpies by 0.04 eV per atom on average, but, partly against estimated enthalpies, it put some halides 0.05 to 0.27 too low."}, "notes": ["A learned potential took the relaxation's first steps, and DFT finished it. No distortion of lower symmetry was looked for, except any that an order of spins or orbitals brings, so the crystal may be unstable against one.", "The values with spin–orbit coupling rest on a further run, with no atom moved and the spins started along c. All the others leave it out.", "The hull is built from a list of measured and predicted phases of these elements, in the same method. Most of those were relaxed by a learned potential and then loosely by DFT, which in a few left the potential's cell as it was.", "The energies of the metals with a U, and of O₂, F₂ and Cl₂, each have a shift that is fitted to measured formation enthalpies.", "The density takes Pu's mass number as 244.", "A label such as Br1 counts that element's sites, in the structure's order.", "The formation energy is relative to bcc K, bcc Ba, Pu's fitted energy and solid Br₂.", "Our list of phases has no other structure of this formula, so none was compared.", "The moments on plutonium are the spins alone, without the orbital moment, which opposes the spin and is usually as large or larger. The real moments on plutonium, and their order, may be quite different, or they may vanish. With five 5f electrons plutonium's real moment is about 1 μB at most, and with six it is zero, so a larger spin here doesn't mean a larger real moment.", "Plutonium has no stable isotope, so this crystal is radioactive.", "The formation energy isn't corrected for spin–orbit coupling.", "In our tests on NpO₂ and PuO₂, the gap in r²SCAN+U was 0.9 to 1.4 eV too narrow (against the measured gaps in McCleskey et al., J. Appl. Phys. 113, 013515, 2013).", "With spin–orbit coupling a gap in r²SCAN+U is usually too narrow, so it needn't be nearer the real one than the gap without.", "r²SCAN+U can choose the wrong magnetic order, or give one to a crystal that really has none."], "caution": "Some of these results are doubtful; see the notes after them.", "structure": {"cell": {"a": 7.252, "c": 14.363}, "sites": [["K", "2a", 0, 0, 0], ["Ba", "2a", 0, 0, 0.3323], ["Pu", "2a", 0, 0, 0.666], ["Br", "4c", 0.1856, 0.1856, 0.5142], ["Br", "4c", 0.1883, 0.1883, 0.8166], ["Br", "4c", 0.218, 0.218, 0.1687]], "relaxed_in": "r²SCAN+U (U = 1 eV on Pu)", "before_relaxation": {"source": "a calculated one from the Alexandria database", "space_group": "P4_2nm", "cell": {"a": 7.322, "c": 14.435}, "sites": [["K", "2a", 0, 0, 0], ["Ba", "2a", 0, 0, 0.3322], ["Pu", "2a", 0, 0, 0.6662], ["Br", "4c", 0.1833, 0.1833, 0.5151], ["Br", "4c", 0.1878, 0.1878, 0.8149], ["Br", "4c", 0.2204, 0.2204, 0.1699]]}}, "values": {"formation_energy_eV_per_atom": -2.14, "energy_above_hull_meV_per_atom": 55, "band_gap_eV": 2.04, "gap_is_direct": true, "least_direct_gap_eV": 2.04, "density_g_per_cm3": 3.96, "volume_Å3_per_atom": 41.96, "magnetic_order": "ferromagnetic", "kind_of_order_is_decided_in_this_method": false, "net_moment_μB_per_formula_unit": 5.0, "band_gap_with_spin_orbit_eV": 1.8, "dimensions_of_bonding": 3, "is_polar": true, "nearest_neighbours_Å": {"Pu–Br": 2.89, "Ba–Br": 3.2, "K–Br": 3.23}, "neighbours": {"K": "6 Br (2 at 3.23, 2 at 3.27 and 2 at 3.30 Å) [KBr₆ octahedron, angles 72 to 101°]", "Ba": "6 Br (2 at 3.20, 2 at 3.23 and 2 at 3.24 Å) [BaBr₆ octahedron, angles 72 to 100°]", "Pu": "6 Br (4 at 2.89 and 2 at 2.90 Å) [PuBr₆ octahedron, angles 82 to 97°]", "Br1": "1 Pu at 2.89 Å, 1 K at 3.23 Å and 1 Ba at 3.23 Å", "Br2": "1 Pu at 2.90 Å, 1 Ba at 3.20 Å and 1 K at 3.27 Å", "Br3": "1 Pu at 2.89 Å, 1 Ba at 3.24 Å and 1 K at 3.30 Å"}, "lowest_mixture_of_other_formulas": [{"formula": "K2PuBr5", "space_group": "Pnma", "share_of_atoms": 0.444, "formation_energy_eV_per_atom": -2.038, "structure_is_by_analogy": true}, {"formula": "BaBr2", "space_group": "Pnma", "share_of_atoms": 0.333, "formation_energy_eV_per_atom": -2.547, "structure_is_from": "the Materials Project"}, {"formula": "PuBr3", "space_group": "C2/m", "share_of_atoms": 0.222, "formation_energy_eV_per_atom": -1.983, "structure_is_from": "the Materials Project"}], "energy_above_that_mixture_meV_per_atom": 55}, "notes_on_the_results": {"notes": ["Another state ties with parallel spins, which are shown by convention.", "Through its 6 Br, Ba shares an edge with 1 Pu, and corners with 4 Pu. Through its 6 Br, Pu shares an edge with 1 Ba, and corners with 4 Ba. That count leaves out K.", "The magnetic order is undecided, since the lowest states are too close to rank with confidence. The spins lie 7.3 Å or more apart and hardly couple, so they would be paramagnetic at all but the lowest temperatures.", "Occupations of the f shells' natural orbitals, out of 1 for each spin, with U = 1 eV on Pu: Pu, majority 1.00, 0.99 × 4, 0.07 × 2 and minority 0.04 × 2, 0.03, 0.01 × 3, 0.00. These 5f orbitals are found without spin–orbit coupling, which would mix them, so the real states are combinations of them.", "The electrons with a U may settle in several states, and this is the lowest that a search found in this cell.", "The band gap is direct, at R. Both edges of the gap belong to the majority spin. The valence bands are as high at Z, to within 0.01 eV. The conduction bands are as low at X, to within 0.01 eV."]}, "run_times": {"relaxation_and_ground_state": ["The learned potential PET-OMat, first guess at the structure, which DFT may not use (18 atoms): 9 s on 4 vCPUs (Intel Xeon).", "r²SCAN+U single point, 8 runs (18 atoms, spin-polarised): from 65 s (8 k-points, light settings) to 1.9 min (16 k-points) on 4 vCPUs (Intel Xeon), summing to 12 min.", "r²SCAN+U single point, 5 runs (36 atoms, spin-polarised, light settings): from 20 s (9 k-points) to 72 s (18 k-points) on 16 vCPUs, summing to 3.5 min.", "r²SCAN+U search for the lowest filling of the orbitals, 2 runs (18 atoms, 4 k-points, spin-polarised, light settings): 52 s to 2.6 min each on 4 vCPUs (Intel Xeon).", "r²SCAN+U relaxation, 5 runs (spin-polarised): from 95 s (18 atoms, 75 k-points, 2 steps) to 10 min (36 atoms, 32 k-points, 2 steps) on 16 vCPUs (Intel Xeon), summing to 20 min.", "r²SCAN+U single point with band energies, 3 runs (18 atoms, spin-polarised): from 40 s (8 k-points, bands at 13 k-points) to 1.9 min (64 k-points, bands at 15 k-points) on 16 vCPUs (Intel Xeon), summing to 3.9 min.", "r²SCAN+U+SOC single point with band energies, 2 runs (18 atoms, 8 k-points): 4.2 min (bands at 13 k-points) and 20 min (with a search for the band edges over many further k-points) on 16 vCPUs (Intel Xeon).", "Together these used 15 vCPU-hours."]}}